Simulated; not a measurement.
{"formula": "Sr2V2O7", "space_group": "C2/m", "property": "dielectric response", "method": {"name": "r²SCAN perturbation theory, at 0 K", "program": "dft", "known_error": "In our tests against measurements, in r²SCAN, electronic permittivities under 5, in transition metals' compounds, were typically 10% off (4 crystals), and static ones under 20 were 4% off (85, mostly measured at room temperature)."}, "notes": ["The indices and the reflectance, at normal incidence, hold well below the gap and above the vibrations, and the polarisability is by Clausius and Mossotti's relation. A single permittivity is a mean over directions, and the single index and the reflectance follow from the mean electronic permittivity. The principal indices are listed lowest first, and the birefringence is their spread.", "Tensors have x along a and y in the plane of a and b, and a Born tensor is that of the atom at its site's listed position, with a row for each direction of the field. An element's sites are numbered in the structure's order.", "The listed frequencies are harmonic, at Γ and transverse, with each degenerate set given once. Stability away from Γ wasn't calculated.", "The remaining notes are on the crystal's structure and ground state.", "In our tests on thirteen oxides of pentavalent V, the gap in r²SCAN was from 13% narrower than the measured one to 30% wider, and more often wider."], "caution": "The crystal's structure or ground state is in some doubt; see the notes after the results.", "structure": {"cell": {"a": 7.604, "b": 9.711, "c": 4.994, "beta": 101.29}, "sites": [["Sr", "4g", 0, 0.3012, 0], ["V", "4i", 0.2186, 0, 0.4168], ["O", "2c", 0, 0, 0.5], ["O", "4i", 0.3717, 0, 0.7096], ["O", "8j", 0.2408, 0.143, 0.2331]], "relaxed_in": "r²SCAN", "starting_structure": "a calculated one from the Alexandria database"}, "values": {"static_permittivity": 8.34, "electronic_permittivity": 3.28, "ionic_permittivity": 5.06, "refractive_index": 1.81, "principal_refractive_indices": [1.787, 1.796, 1.849], "birefringence": 0.062, "reflectance_below_the_gap": 0.083, "electronic_polarisability_Å3_per_formula_unit": 18.6, "static_permittivity_tensor": [[8.48, 0, -0.61], [0, 7.93, 0], [-0.61, 0, 8.6]], "electronic_permittivity_tensor": [[3.42, 0, 0.01], [0, 3.19, 0], [0.01, 0, 3.23]], "born_charges_e": [{"site": "Sr", "mean": 2.77, "tensor": [[2.71, 0, 0.14], [0, 2.83, 0], [0.14, 0, 2.77]]}, {"site": "V", "mean": 3.9, "tensor": [[4.49, 0, -0.17], [0, 3.56, 0], [-0.12, 0, 3.66]]}, {"site": "O1", "mean": -2.24, "tensor": [[-5.34, 0, 1.18], [0, -0.58, 0], [1.14, 0, -0.82]]}, {"site": "O2", "mean": -1.86, "tensor": [[-1.75, 0, -1.29], [0, -1.04, 0], [-1.12, 0, -2.78]]}, {"site": "O3", "mean": -1.85, "tensor": [[-1.39, -0.41, 0.37], [-0.22, -2.53, 1.23], [0.26, 1.29, -1.62]]}], "infrared_active_frequencies_cm-1": [102, 106, 149, 154, 186, 228, 318, 335, 363, 379, 422, 752, 821, 837, 921], "permittivity_that_each_adds": [0.7, 0.3, 1.34, 0.01, 0.67, 0.53, 0.09, 0.0, 0.01, 0.21, 0.0, 0.51, 0.32, 0.34, 0.02], "other_optical_frequencies_cm-1": [64, 109, 124, 150, 183, 232, 256, 296, 304, 361, 386, 485, 850, 866, 911], "highest_polar_longitudinal_frequency_cm-1": 965}, "ground_state": {"method": "r²SCAN", "program": "dft", "energy_above_hull_meV_per_atom": 26, "magnetic_order": "none"}, "notes_on_the_results": {"notes": ["Of the 5.06 that the ions add to the mean permittivity, 1.34 comes from the vibration at 149 cm⁻¹ (kinetic energy 54% Sr, 27% O and 19% V), 0.70 from that at 102 cm⁻¹ (69% O and 23% Sr) and 0.67 from that at 186 cm⁻¹ (45% Sr, 30% O and 25% V). The polar vibrations' mean frequency, weighted by what each adds and taken over inverse squares, is 163 cm⁻¹.", "The lowest optical vibration's kinetic energy is 84% Sr and 12% O, and the highest one's 99% O.", "The structure's symmetry forbids piezoelectricity.", "The remaining notes are on the crystal's structure and ground state.", "The crystal lies 26 meV per atom above another structure of this formula, in space group P4_1."]}, "run_times": {"this_property": ["r²SCAN DFPT Γ-point phonons, permittivity and Born charges with their ground state (11 atoms, 48 k-points, further k-points of its own for the field's response): 23 s on 16 vCPUs (AMD EPYC)."]}}